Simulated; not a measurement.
{"formula": "Ni7Ge4", "space_group": "Imm2", "property": "plasma frequency and Fermi velocity", "method": {"name": "r²SCAN", "program": "The DFT code and BoltzTraP2 26.3.1", "known_error": "In our tests on 28 metals, its plasma frequencies missed the measured ones by 13% in the median and were mostly too high, most of all in the magnets Fe and FeSn, at 1.7 and 2.6 times the measured."}, "notes": ["BoltzTraP2 interpolated the bands from 1976 irreducible k-points. The sums over the Fermi surface are at 300 K, without spin–orbit coupling. The plasma frequency is Drude's, unscreened. All electrons are taken to have one mean free path λ, which isn't calculated. Correlations that make electrons heavier are left out."], "caution": "The crystal's structure or ground state is in some doubt; see the notes after the results.", "values": {"plasma_frequency_eV": 3.97, "rms_fermi_velocity_1e5_m_per_s": 3.72, "resistivity_times_mean_free_path_1e-16_ohm_m2": 12.5, "lowest_plasma_frequency_eV": 3.21, "highest_plasma_frequency_eV": 5.07, "resistivity_times_mean_free_path_along_best_axis_1e-16_ohm_m2": 7.96, "resistivity_times_mean_free_path_along_worst_axis_1e-16_ohm_m2": 17.6}, "structure": {"cell": {"a": 3.91, "b": 9.964, "c": 6.798}, "sites": [["Ni", "2a", 0, 0, 0], ["Ni", "4d", 0, 0.1245, 0.3368], ["Ni", "4d", 0, 0.2433, 0.6673], ["Ni", "4d", 0, 0.3778, 0.3288], ["Ge", "2a", 0, 0, 0.6512], ["Ge", "2b", 0, 0.5, 0.6939], ["Ge", "4d", 0, 0.2484, 0.0005]], "relaxed_in": "r²SCAN", "starting_structure": "a calculated one from the Materials Project"}, "ground_state": {"method": "r²SCAN", "program": "dft", "energy_above_hull_meV_per_atom": 26, "magnetic_order": "none"}, "notes_on_the_results": {"notes": ["The plasma frequency is 5.07 eV along a, 3.38 along b and 3.21 along c, with a root mean square of 3.97. On their own k-mesh, these sums have 0.53 states per eV and atom at the Fermi level.", "The resistivity times λ is 7.96 × 10⁻¹⁶ Ω m² along a, 17.4 along b and 17.6 along c, with a harmonic mean of 12.5.", "The remaining notes are on the crystal's structure and ground state.", "Learned potentials relaxed some other structures of this formula and put them higher, and DFT didn't calculate them, so one may still be lower."]}, "run_times": {"this_property": ["r²SCAN single point with band energies, 8 runs (11 atoms, 320 k-points): from 15 s (bands at 98 k-points) to 58 s (bands at 988 k-points) on 16 vCPUs (AMD EPYC), summing to 4.3 min.", "BoltzTraP2, band interpolation and Boltzmann transport, 4 runs (11 atoms, 7 bands): from 5 s (98 irreducible k-points) to 20 s (1,976 irreducible k-points) on 4 vCPUs (Intel Xeon), summing to 39 s.", "Together these used 72 vCPU-minutes."]}}